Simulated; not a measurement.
{"formula": "La2Fe5Si4", "space_group": "Fmmm", "property": "band gap", "method": {"name": "HSE06, without phonons or spin–orbit coupling", "program": "dft", "known_error": "In our tests HSE06 closed several narrow gaps, of up to 0.3 eV, and an optical one of 0.75 eV. A zero can also be false where the real crystal has a lower symmetry."}, "notes": ["The remaining notes are on the crystal's structure and ground state.", "r²SCAN puts the magnetic metals Cr, Fe and Co too low in energy beside many of their compounds, so one that has been made can seem unstable, most of all where that element is among its competing phases.", "r²SCAN can give a metal moments that are too large, or that the real one lacks, and can choose the wrong order."], "values": {"band_gap_eV": 0.0}, "structure": {"cell": {"a": 5.598, "b": 9.743, "c": 13.489}, "sites": [["La", "8i", 0, 0, 0.3632], ["Fe", "4a", 0, 0, 0], ["Fe", "8e", 0.25, 0.25, 0], ["Fe", "8f", 0.25, 0.25, 0.25], ["Si", "16m", 0, 0.1504, 0.1325]], "relaxed_in": "r²SCAN", "starting_structure": "a guess, made by putting other elements into a known structure and scaling its cell"}, "ground_state": {"method": "r²SCAN", "program": "dft", "energy_above_hull_meV_per_atom": 127, "band_gap_eV": 0.0, "magnetic_order": "ferrimagnetic"}, "notes_on_the_results": {"notes": ["Neither spin has a gap at the Fermi level in HSE06."]}, "run_times": {"this_property": ["HSE06 single point with band energies (11 atoms, 5×5×5 k-mesh, bands at 15 k-points, spin-polarised): 92 s on 16 vCPUs (AMD EPYC).", "HSE06 single point (11 atoms, 5×5×5 k-mesh, spin-polarised): 66 s on 16 vCPUs (AMD EPYC).", "Together these used 42 vCPU-minutes."]}}